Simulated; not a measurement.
{"molecule": "In(NMe2)", "what": "The cross section and rate for the ionisation of (dimethylamido)indium by electrons, with its polarisability, in the gas", "formula": "C2H6InN", "ligands": {"NMe2": "dimethylamido"}, "about": "Each species is calculated as one molecule in vacuum, in its lowest form found. Molecules are chosen to fill series, and some have never been made.", "series": ["The ions of M(NMe2), in the gas", "The ions of InX, in the gas", "The ions of InHₙ(NMe2), in the gas", "The ions of InMeₙ(NMe2), in the gas", "The ions of InClₙ(NMe2), in the gas", "The ions of In(NMe2)ₙ, in the gas"], "method": {"structure": "The lowest form found of the neutral, a singlet, from starts that the learned potential OrbMol-v2 proposed. It was relaxed in ωB97X-D3(BJ), in PySCF.", "cross_section": "The binary-encounter-Bethe (BEB) model of Kim and Rudd (Phys. Rev. A 50, 3954), a formula with no fitted constant, on the binding and kinetic energies of Hartree–Fock orbitals from PySCF 2.15.1. Those are in def2-TZVP. The level with the largest share (100%) of the orbital that ωB97X-D3(BJ)'s ion lacks is moved to ωB97M-V's vertical ionisation energy, as is any that lies above that, and the others keep Hartree–Fock's energies, which are often too deep. The rates depend strongly on those levels, so they're rougher than the peak. It's the total over all the ions that a collision gives, but leaves out excitation followed by autoionisation. Orbitals of like energies are listed together. Atoms beyond Ne have that basis uncontracted, and SBKJC core potentials, after Huo and Kim (Chem. Phys. Lett. 319, 576). Ionisation from those cores is left out.", "on_G₀W₀'s_levels": "The same sum, on ωB97X-D3(BJ)'s orbitals in that basis, with their binding energies from PySCF's G₀W₀ (density-fitted, by analytic continuation), and with no level moved. Each estimates a band of the photoelectron spectrum, without spin–orbit coupling, though beyond about 20 eV a real band often breaks up into satellites. Levels that DFT puts deeper than 40 eV only keep DFT's energies, and are marked so. A level's make-up is Löwdin's, in the free atoms' orbitals.", "dipole_and_polarisability": "ωB97M-V without its VV10 term, in PySCF, with all electrons in x2c-TZVPPall and diffuse functions. The polarisability is the electronic part alone, from the dipole in small static fields."}, "checks_against_measurements": ["On 13 measured peak cross sections of main-group molecules (etchants, CO2 and halides of Si, Ga, Ge and Sn), BEB on Hartree–Fock's levels is off by a mean of 1.54 Å² (20.6%), and it misses the limits that were set beforehand (20% in values, 50% in their differences, and 85% of those with the right sign). Its mean signed error is -9.8%, and its largest is 3.71 Å². Its differences between related molecules are 38% off, and 10 of the 11 that are clearly not zero have the right sign. On those 13, BEB on G₀W₀'s levels is off by 22.7%, and misses the limits too. On 7 more (alcohols, oxides of nitrogen and C2H2), which are too few to judge, the two are off by 12.5% and 20.6%, or 16.1% and 19.5% with a rough value for SiMe4.", "The rates, and the cross sections away from the peak, aren't checked.", "On 240 measured photoelectron bands up to 20 eV, of 50 small closed-shell molecules with no metal (matched in order), G₀W₀ is off by a mean of 0.24 eV (1.6%) and at most 1.0 eV, which passes the limit of 3% that was set beforehand. On 58 measured first bands of closed shells, many with heavy atoms, G₀W₀ is off by a mean of 0.15 eV (1.3%) and at most 0.5 eV, which passes the limit of 3% that was set beforehand. Radicals' aren't checked.", "On 16 measured polarisabilities (of hydrides, halides, three metallocenes and OsO4), ωB97M-V is off by a mean of 0.31 Å³ (3.6%), which passes the limit of 6% that was set beforehand, as do its trends. It had no case like this one, so this counts as unchecked."], "vertical_ionisation_energy_eV": {"ωB97M-V": 7.39, "PBE0-D3(BJ)": 7.28, "r²SCAN-D4": 7.27, "B2GP-PLYP-D3(BJ)": 7.4, "CCSD(T)": 7.48}, "Hartree–Fock_orbitals_[binding_eV,kinetic_eV,electrons]": [[8.2, 23.8, 2], [8.5, 39.5, 2, "moved to the ionisation energy"], [12.6, 33.7, 2], [13.5, 34.2, 2], [14.2, 27.4, 2], [15.7, 34.1, 2], [16.3, 26.0, 2], [16.8, 28.0, 2], [21.9, 41.9, 2], [25.4, 38.6, 2], [27.2, 121.1, 10], [31.6, 47.9, 2], [96.7, 89.5, 6], [144.0, 59.8, 2], [305.6, 436.0, 4], [421.9, 601.9, 2]], "BEB_cross_section_Å²": {"8 eV": 0.142, "10 eV": 1.07, "12 eV": 1.98, "15 eV": 3.37, "20 eV": 5.93, "30 eV": 9.42, "50 eV": 12.4, "70 eV": 12.9, "100 eV": 12.5, "200 eV": 9.98, "500 eV": 5.97, "1000 eV": 3.66}, "its_peak": {"eV": 71, "Å²": 12.9}, "BEB_rate_coefficient_for_Maxwellian_electrons_m³_per_s": {"kT = 2 eV": {"value": 1.1e-15, "with_the_methods'_highest_and_lowest_ionisation_energies": [1.1e-15, 1.1e-15]}, "kT = 3 eV": {"value": 5.6e-15, "with_the_methods'_highest_and_lowest_ionisation_energies": [5.5e-15, 5.8e-15]}, "kT = 5 eV": {"value": 2.6e-14, "with_the_methods'_highest_and_lowest_ionisation_energies": [2.5e-14, 2.6e-14]}, "kT = 10 eV": {"value": 1e-13, "with_the_methods'_highest_and_lowest_ionisation_energies": [1e-13, 1.1e-13]}}, "on_G₀W₀'s_levels": {"G₀W₀_levels_[binding_eV,kinetic_eV,electrons,make-up]": [[7.7, 40.0, 2, "70% N 2p"], [8.5, 30.4, 2, "46% In 5s, 21% N 2p"], [12.0, 31.1, 2, "37% In 5s, 23% N 2p"], [12.7, 34.5, 2, "52% C 2p, 32% H 1s"], [13.5, 28.0, 2, "59% C 2p, 38% H 1s"], [14.6, 35.5, 2, "49% C 2p, 28% N 2p"], [15.0, 26.3, 2, "53% C 2p, 26% H 1s"], [15.5, 28.3, 2, "44% C 2p, 22% N 2p"], [19.4, 43.7, 2, "31% H 1s, 24% C 2p"], [22.5, 45.0, 2, "45% C 2s, 30% H 1s"], [23.9, 118.4, 10, "97% In 4d"], [26.8, 48.2, 2, "42% N 2s, 26% C 2s"], [84.4, 89.8, 6, "100% In 4p", "DFT's"], [127.5, 60.5, 2, "100% In 4s", "DFT's"], [279.7, 435.5, 4, "99% C 1s", "DFT's"], [390.9, 601.4, 2, "100% N 1s", "DFT's"]], "BEB_cross_section_Å²": {"8 eV": 0.0728, "10 eV": 0.836, "12 eV": 1.64, "15 eV": 3.17, "20 eV": 6.02, "30 eV": 9.95, "50 eV": 13.2, "70 eV": 13.8, "100 eV": 13.4, "200 eV": 10.7, "500 eV": 6.41, "1000 eV": 3.93}, "its_peak": {"eV": 72, "Å²": 13.8}, "BEB_rate_coefficient_for_Maxwellian_electrons_m³_per_s": {"kT = 2 eV": 9.1e-16, "kT = 3 eV": 5.1e-15, "kT = 5 eV": 2.5e-14, "kT = 10 eV": 1.1e-13}, "agreement": "Its first level, at 7.65 eV, is 4% above ωB97M-V's vertical ionisation energy without its spin–orbit shift. Its peak is 7% above that on Hartree–Fock's levels, and its rate at kT = 3 eV is 10% below theirs."}, "in_ωB97M-V": {"dipole_moment_D": 0.34, "mean_polarisability_Å³": 12.5}, "atoms_in_ωB97X-D3(BJ)_Å": "In 0.000 0.000 0.000; C -3.038 -0.682 0.066; N -1.766 -0.796 0.738; C -1.859 -1.526 1.979; H -2.931 -0.125 -0.873; H -3.786 -0.152 0.677; H -3.467 -1.666 -0.185; H -2.221 -2.556 1.831; H -0.876 -1.593 2.463; H -2.543 -1.044 2.696", "run_times": ["ωB97X-D3(BJ) relaxations of a neutral species, with its vibrations, and its single points in four functionals and with spin–orbit coupling, and its ions at that structure, its Hartree–Fock orbitals and its dipole in small fields, in PySCF (10 atoms): 566 s on 4 vCPUs (AMD EPYC).", "ωB97X-D3(BJ) single points of a neutral and its cation, with the neutral's Hartree–Fock orbitals and G0W0 levels, in PySCF (10 atoms): 46 s on 4 vCPUs (AMD EPYC)."]}